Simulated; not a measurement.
{"title": "Later ligand exchange, on hydroxylated hexagonal La₂O₃(0001), with 10.0 OH per nm²: first AlMe₂Cl monomer binds at O–H and loses Me as CH₄; and in this step the grafted group loses Me as CH₄ to another O–H", "sort": "later ligand exchange", "process": "Steps of this sort occur in a precursor's half-cycle of atomic layer deposition. These molecules and this surface are one of many combinations that were calculated for comparison, and need not be a working process.", "equation": "O–H* + O–AlMeCl* → (O)₂AlCl* + CH₄", "notation": "A star marks what is bound to the surface. The atoms before a grafted atom count the surface's hydrogens that its ligands have taken, and it may be bonded to more. Me is methyl.", "surface": "hydroxylated hexagonal La₂O₃(0001), with 10.0 OH per nm², carrying the product of O–H* + AlMe₂Cl → O–AlMeCl* + CH₄. Its Al atom is bonded to one O and one OH of the face's own", "molecules": ["AlMe₂Cl, chlorodimethylaluminium (DMAC)", "CH₄, methane"], "series": [{"series": "on several surfaces: first AlMe₂Cl monomer binds at X–H and loses Me as CH₄; and in this step the grafted group loses Me as CH₄ to another X–H", "what_changes": "the surface", "here": "hydroxylated hexagonal La₂O₃(0001), with 10.0 OH per nm²"}, {"series": "on hydroxylated hexagonal La₂O₃(0001), with 10.0 OH per nm²: first a precursor of Al binds at O–H and loses Me as CH₄; and in this step the grafted group loses Me as CH₄ to another O–H", "what_changes": "the rest of the precursor", "here": "AlMe₂Cl monomer"}, {"series": "on hydroxylated hexagonal La₂O₃(0001), with 10.0 OH per nm²: AlMe₂Cl monomer loses one Me after another, the first as it arrives from the gas", "what_changes": "the number of ligands already lost", "here": 1}], "method": {"slab": "The slab was cut from the bulk crystal, with 2 layers of five planes, of which the lowest is held. Water was split on it, at places that were sought with the learned potential PET-MAD and ranked in r²SCAN+rVV10. Its top layer is an oxyhydroxide, with one OH in twelve buried. Its back is bare and relaxed. The cell has r²SCAN+rVV10's own lattice constants. The ending has many forms. This is the lowest that a search found in this cell, and an adsorbate may bring about a lower one. For this record DFT relaxed all but the 45 held atoms of the slab's 113 (AlLa₃₆CH₁₄O₆₀Cl), in a periodic cell of 11.79 by 11.79 Å at 120° (1.20 nm²) that is 27.5 Å high.", "dft": "Plane-wave PAW DFT in our DFT code, with a cutoff of 540 eV (around which the plane waves fade out), the Γ point alone, Gaussian smearing of 0.01 eV and a dipole correction. Each gas is one molecule in a box, at the same cutoff. Structures were converged on r²SCAN+rVV10's own forces, to 0.03 eV/Å unless a doubt says otherwise, by our optimiser, in which a learned potential only chooses the next point. Each energy is then a single point with a search for lower electronic states, magnetic ones included. The values in HSE06-D3(BJ), rev-vdW-DF2, RPBE and ωB97M-V are such single points on r²SCAN+rVV10's structures, and not those methods' own minima or saddles. RPBE has no dispersion term, so can put a state that dispersion binds, as it does a large adsorbed molecule, far too high.", "search": "Paths were searched with the potential PET-MAD (PET-MAD-S 1.6, learned from r²SCAN without spin), with D3(BJ) added. From 9 choices of reacting atoms it relaxed 199 poses with the bonds half made, tried to climb from 33 of them to saddles, and drove the bonds from 20 other starts, and found 13 paths, repeats included. The choices were of these sorts: at an OH bonded to one Al and two La, with that group's own hydrogen; at an OH bonded to three La, with that group's own hydrogen; at an OH bonded to one Al and two La, with the proton of a neighbour, an OH bonded to three La; at an OH bonded to three La, with the proton of a neighbour, an OH bonded to three La. A second learned potential made 152 further searches for saddles. 4 of the lowest paths were then tried in DFT. The record gives one that runs downhill from the gas if there is one, and otherwise the lowest, preferring those without side reactions. Each saddle has a negative curvature in DFT, and was followed down on both sides. A lower path, or another reaction altogether, may exist.", "zero_point_terms": "They are harmonic, from the vibrations of 11 atoms at and around the reacting bonds, with all the others held. Each is for r²SCAN+rVV10's own states, and needn't suit a method whose value is between others."}, "known_errors": ["This sort of step missed our check against measurements. Against 4 measured apparent activation energies, of silanes with silica's OH and of water with Al–CH₃, with zero-point terms added, r²SCAN+rVV10 was off by 0.27 eV on average (31% of their mean size), and too low in 2. On the same structures the error was 0.26 eV (30%) in HSE06-D3(BJ), 0.28 eV (33%) in rev-vdW-DF2, 0.48 eV (56%) in RPBE. Of 5 differences over 0.3 eV between those cases, r²SCAN+rVV10 had the right sign in 3, and was off by 0.45 eV (55%) on average. One reference was measured in supercritical CO₂, and one is our slope through two measured rates. No barrier of a metal precursor, or on a nitride, was checked. As a rough test of energies, one molecule's ligand exchanges in r²SCAN+rVV10 released this share of a whole cycle's measured heat, which includes the film's condensation: 72% for Al₂O₃.", "In 97 random steps of this kind, searched with one potential, a second search with twice the tries found a path more than 0.1 eV lower, or one with no barrier, in 16, where barriers averaged 0.9 eV. Three slower ones hadn't ended, and neither search can find a mechanism that wasn't among its routes.", "On our structures, mostly of non-metals, VASP's single points repeated 133 of r²SCAN+rVV10's barriers to 0.008 eV on average (1% of their mean size), and 159 reaction energies to 0.012 eV (1%). A finer k-mesh moved such values by under 0.01 eV on average (under 1%), and by 0.17 eV at most.", "Energies are electronic ones, extrapolated to no smearing, with no zero-point, thermal or entropy terms and no spin–orbit coupling. They hold for this slab and coverage, and the slab's size wasn't varied for this case."], "doubts": ["Some of these results are doubtful; see the notes after them."], "reacting_bonds": {"site_and_mechanism": "at an OH bonded to one Al and two La, with that group's own hydrogen", "bonds_to_form": ["H96–C109"], "bonds_to_break": ["O93–H96", "Al108–C109"]}, "outcome": "One saddle was found on the path.", "values": [{"quantity": "barrier", "definition": "The energy of the saddle less that of the surface before the step.", "eV": {"r²SCAN+rVV10": 1.86, "HSE06-D3(BJ)": 1.91, "rev-vdW-DF2": 1.76, "RPBE": 1.66, "ωB97M-V": 2.11}, "agreement": "The slab's 4 methods with dispersion span 0.35 eV, or 19% of r²SCAN+rVV10's value.", "zero_point_term_to_add_eV": {"r²SCAN+rVV10": -0.11}}, {"quantity": "reverse barrier", "definition": "The energy of the saddle less that of the path's end.", "eV": {"r²SCAN+rVV10": 0.9, "HSE06-D3(BJ)": 0.91, "rev-vdW-DF2": 0.93, "RPBE": 1.05, "ωB97M-V": 1.04}, "agreement": "The slab's 4 methods with dispersion span 0.14 eV, or 16% of r²SCAN+rVV10's value.", "zero_point_term_to_add_eV": {"r²SCAN+rVV10": -0.11}}, {"quantity": "reaction energy", "definition": "The energy of the products apart less that of the surface before the step. It's negative where the step releases energy. The surface after was relaxed from this path's end, and may not be in its lowest form.", "eV": {"r²SCAN+rVV10": 0.52, "HSE06-D3(BJ)": 0.56, "rev-vdW-DF2": 0.36, "RPBE": -0.14, "ωB97M-V": 0.78}, "agreement": "The slab's 4 methods with dispersion agree on the sign, and span 0.42 eV, or 81% of r²SCAN+rVV10's value. RPBE, without dispersion, has the opposite sign to r²SCAN+rVV10.", "zero_point_term_to_add_eV": {"r²SCAN+rVV10": -0.03}}, {"quantity": "reaction energy to the lowest product found", "definition": "The same equation's energy, to the lowest product of a separate search over sites and conformers, which a learned potential proposed and DFT relaxed. No path to that product was calculated. This case's series take this value. Its route or site, before it relaxed: at an OH bonded to one Al and two La, with that group's own hydrogen. In it O93 is bonded to Al108, La74 and La78; Al108 is bonded to O101, O93, O88 and Cl113.", "eV": {"r²SCAN+rVV10": -0.45, "HSE06-D3(BJ)": -0.41, "rev-vdW-DF2": -0.49, "RPBE": -0.85, "ωB97M-V": -0.36}, "agreement": "The slab's 4 methods with dispersion agree on the sign, and span 0.13 eV, or 29% of r²SCAN+rVV10's value. RPBE, without dispersion, has the same sign as r²SCAN+rVV10."}, {"quantity": "reaction energy before anything leaves", "definition": "The energy of the path's end less that of the surface before the step.", "eV": {"r²SCAN+rVV10": 0.96, "HSE06-D3(BJ)": 1.01, "rev-vdW-DF2": 0.82, "RPBE": 0.61, "ωB97M-V": 1.08}, "agreement": "The slab's 4 methods with dispersion agree on the sign, and span 0.26 eV, or 27% of r²SCAN+rVV10's value. RPBE, without dispersion, has the same sign as r²SCAN+rVV10.", "zero_point_term_to_add_eV": {"r²SCAN+rVV10": 0.0}}, {"quantity": "desorption energy of what leaves", "definition": "The energy of the products apart less that of the path's end. It includes the surface's relaxation afterwards, and no barrier to it was searched for.", "eV": {"r²SCAN+rVV10": -0.44, "HSE06-D3(BJ)": -0.44, "rev-vdW-DF2": -0.46, "RPBE": -0.74, "ωB97M-V": -0.29}, "agreement": "The slab's 4 methods with dispersion agree on the sign, and span 0.17 eV, or 39% of r²SCAN+rVV10's value. RPBE, without dispersion, has the same sign as r²SCAN+rVV10.", "zero_point_term_to_add_eV": {"r²SCAN+rVV10": -0.03}}], "rate_constants": {"about": "log₁₀ of rates in s⁻¹ over one saddle at one site, by harmonic transition-state theory. Each takes its method's energies, and r²SCAN+rVV10's quantum vibrations of the atoms that the zero-point terms cover, with those under 50 cm⁻¹ raised to that. The spread is that of the methods with dispersion. It isn't the whole error, since tunnelling, other paths, anharmonic motion and the other atoms' entropy are left out. None is given where a barrier is too low for the theory, or from a molecule that the method binds by under 3kT. They haven't been checked against measurements, and aren't rates of growth or etching.", "tables": [{"of": "From the surface before the step over the saddle.", "rates": [{"celsius": 100, "log10_per_second": {"r²SCAN+rVV10": -10.8, "HSE06-D3(BJ)": -11.6, "rev-vdW-DF2": -9.5, "RPBE": -8.2, "ωB97M-V": -14.3}, "spread_in_decades": 4.8}, {"celsius": 200, "log10_per_second": {"r²SCAN+rVV10": -5.8, "HSE06-D3(BJ)": -6.4, "rev-vdW-DF2": -4.7, "RPBE": -3.7, "ωB97M-V": -8.5}, "spread_in_decades": 3.8}, {"celsius": 300, "log10_per_second": {"r²SCAN+rVV10": -2.5, "HSE06-D3(BJ)": -3.0, "rev-vdW-DF2": -1.7, "RPBE": -0.8, "ωB97M-V": -4.8}, "spread_in_decades": 3.1}, {"celsius": 400, "log10_per_second": {"r²SCAN+rVV10": -0.2, "HSE06-D3(BJ)": -0.7, "rev-vdW-DF2": 0.5, "RPBE": 1.2, "ωB97M-V": -2.1}, "spread_in_decades": 2.6}]}]}, "states": {"about": "All of these are r²SCAN+rVV10's, unless a key names another method. An atom's number is its place in the cell, and a bonded neighbour is any atom within about 1.3 times the sum of the covalent radii, which at a saddle can be a mere contact. Energies count from the surface before the step, with any arriving gas far away. An imaginary wavenumber is from DFT's curvature along a direction that the optimiser's model gave, so its size is a lower limit. Stiff vibrations are the harmonic ones above 1300 cm⁻¹, of the atoms around the reacting bonds alone. A slab's gap and edges are those of the whole thin slab at its k-points, surface states and underside included, so they aren't the material's own. Where a molecule has no bound empty level, its LUMO is a state of its box. The dipole is the whole cell's, and is positive where its positive end is on top.", "in_order": [{"state": "the surface before the step", "is": "a minimum", "energy_eV": 0.0, "lengths_Å": {"H96–C109": 3.71, "O93–H96": 0.96, "Al108–C109": 1.96}, "stiff_vibrations_per_cm": [1450, 1455, 2995, 3059, 3073, 3814], "bonded_neighbours_Å": {"O93": "H96 0.96, Al108 1.82, La74 2.61, La78 2.77", "H96": "O93 0.96", "Al108": "O101 1.73, O93 1.82, C109 1.96, Cl113 2.24", "C109": "H112 1.09, H110 1.10, H111 1.10, Al108 1.96"}, "bader_charges_e": {"O93": -1.42, "H96": 0.58, "Al108": 2.49, "C109": -0.72}, "gap_eV": {"r²SCAN+rVV10": 4.01, "HSE06-D3(BJ)": 4.72}, "band_edges_from_the_vacuum_eV": {"r²SCAN+rVV10": {"highest_filled": -5.46, "lowest_empty": -1.45}, "HSE06-D3(BJ)": {"highest_filled": -6.09, "lowest_empty": -1.37}}, "dipole_e_Å": 0.11}, {"state": "the path's start", "is": "a minimum", "energy_eV": 0.0, "lengths_Å": {"H96–C109": 3.71, "O93–H96": 0.96, "Al108–C109": 1.96}}, {"state": "the saddle", "is": "a saddle", "energy_eV": 1.86, "lengths_Å": {"H96–C109": 1.4, "O93–H96": 1.32, "Al108–C109": 2.18}, "angles_deg": {"O93–H96–C109": 156, "Al108–C109–H96": 52}, "imaginary_wavenumber_per_cm": 1340, "stiff_vibrations_per_cm": [1456, 1459, 1901, 2986, 3065, 3128], "bonded_neighbours_Å": {"O93": "Al108 1.74, La74 2.48", "H96": "C109 1.40, Al108 1.73", "Al108": "O101 1.70, O93 1.74, H96 1.73, Cl113 2.17, C109 2.18", "C109": "H111 1.09, H112 1.09, H110 1.10, H96 1.40, Al108 2.18"}, "bader_charges_e": {"O93": -1.48, "H96": 0.37, "Al108": 2.51, "C109": -0.56}, "gap_eV": {"r²SCAN+rVV10": 3.99, "HSE06-D3(BJ)": 4.67}, "dipole_e_Å": 0.28, "other_bonds_since_the_reactants": "La78–O93 parted"}, {"state": "the path's end", "is": "a minimum", "energy_eV": 0.96, "lengths_Å": {"H96–C109": 1.09, "O93–H96": 2.77, "Al108–C109": 2.91}, "stiff_vibrations_per_cm": [1337, 1352, 1551, 1575, 2996, 3090, 3122, 3165], "bonded_neighbours_Å": {"O93": "Al108 1.68, La74 2.38", "H96": "C109 1.09", "Al108": "O93 1.68, O101 1.69, Cl113 2.14", "C109": "H111 1.09, H112 1.09, H110 1.09, H96 1.09"}, "bader_charges_e": {"O93": -1.57, "H96": -0.01, "Al108": 2.49, "C109": -0.03}, "gap_eV": {"r²SCAN+rVV10": 4.02, "HSE06-D3(BJ)": 4.72}, "dipole_e_Å": 0.23, "other_bonds_since_the_reactants": "La78–O93 parted"}, {"state": "the surface after the step", "is": "a minimum", "bonded_neighbours_Å": {"O93": "Al108 1.71, La74 2.29", "Al108": "O93 1.71, O101 1.75, O90 1.89, Cl113 2.15"}, "bader_charges_e": {"O93": -1.53, "Al108": 2.53}, "gap_eV": {"r²SCAN+rVV10": 4.14, "HSE06-D3(BJ)": 5.01}, "band_edges_from_the_vacuum_eV": {"r²SCAN+rVV10": {"highest_filled": -6.12, "lowest_empty": -1.98}, "HSE06-D3(BJ)": {"highest_filled": -6.79, "lowest_empty": -1.78}}, "dipole_e_Å": -0.33, "other_bonds_since_the_reactants": "O90–Al108 formed, and O71–La80, La73–O90 and La78–O93 parted"}, {"state": "the leaving gas", "is": "a molecule of CH₄", "lengths_Å": {"H96–C109": 1.09}, "bonded_neighbours_Å": {"H96": "C109 1.09", "C109": "H96 1.09, H112 1.09, H111 1.09, H110 1.09"}, "bader_charges_e": {"H96": -0.01, "C109": 0.02}, "homo_lumo_gap_eV": {"r²SCAN+rVV10": 9.74, "HSE06-D3(BJ)": 10.18}}]}, "structures": {"about": "Positions in Å of the reacting groups and the atoms that hold them, with the vacuum along +z. The slab is periodic in its plane, so two bonded atoms may be printed a cell apart. The minima and saddles are r²SCAN+rVV10's.", "the path's start": "La74 1.98 7.99 15.92; La78 -0.02 11.01 15.63; O93 1.13 9.64 17.76; H96 1.92 10.08 18.09; O101 -1.51 9.94 17.31; Al108 -0.44 9.82 18.66; C109 -0.78 8.54 20.11; H110 -1.42 9.00 20.87; H111 0.13 8.23 20.63; H112 -1.30 7.63 19.79; Cl113 -0.14 11.86 19.53", "the saddle": "La74 2.08 7.98 15.93; La78 -0.06 11.02 15.50; O93 1.90 9.10 18.14; H96 1.38 8.51 19.20; O101 -0.86 9.83 17.47; Al108 0.38 9.80 18.63; C109 0.43 8.30 20.20; H110 -0.67 8.36 20.17; H111 0.76 8.78 21.13; H112 0.65 7.23 20.27; Cl113 0.45 11.66 19.75", "the path's end": "La74 2.15 8.00 15.83; La78 -0.08 11.01 15.48; O93 1.84 8.76 18.06; H96 0.41 8.02 20.31; O101 -0.80 9.88 17.51; Al108 0.56 9.73 18.51; C109 -0.66 8.02 20.53; H110 -1.22 8.68 19.87; H111 -0.80 8.35 21.56; H112 -1.02 7.00 20.39; Cl113 0.81 11.26 19.99"}, "notes_on_the_results": {"doubts": ["The products apart lie below the path's end, so the surface or the molecule has rearranged, and the desorption energy is no plain binding energy."]}, "run_times": ["search for the lowest product with the learned potential PET-MAD and D3(BJ), 2 runs (113 to 118 atoms): 409 to 492 s each on 16 vCPUs (AMD EPYC).", "first guesses at the step's saddles with the learned potential PET-MAD and D3(BJ), 2 runs (113 to 118 atoms): 442 to 676 s each on 16 vCPUs (AMD EPYC).", "relaxations with a learned potential, and not DFT, 2 runs (108 to 113 atoms): 18 to 44 s each on one shared H100.", "checks of the proposed structures with the learned potential PET-MAD and D3(BJ), 3 runs (113 to 118 atoms): 46 to 128 s each on 8 vCPUs (AMD EPYC).", "r²SCAN+rVV10 relaxation in our DFT code, with the learned potential PET-MAD choosing the steps, 11 runs (108 to 113 atoms): 57 to 441 s each on 16 vCPUs (AMD EPYC, Intel Xeon).", "r²SCAN+rVV10 single point in our DFT code, with a search for lower electronic states, 15 runs (108 to 113 atoms): 84 to 348 s each on 16 vCPUs (AMD EPYC, AMD EPYC 9755, Intel Xeon, Intel Xeon 6975P-C).", "r²SCAN+rVV10 relaxation of a molecule in our DFT code, with the learned potential PET-MAD choosing the steps, 3 runs (5 to 10 atoms): 17 to 45 s each on 8 vCPUs (AMD EPYC, Intel Xeon).", "r²SCAN+rVV10 single point of a molecule in our DFT code, with a search for lower electronic states, 3 runs (5 to 10 atoms): 21 to 26 s each on 8 vCPUs (AMD EPYC, AMD EPYC 9755).", "search for the step's paths with the learned potential PET-MAD and D3(BJ) (113 atoms): 4,143 s on 16 vCPUs (AMD EPYC).", "searches for saddles and their ends with a learned potential, and not DFT, 3 runs (113 atoms): 14 to 504 s each on one shared H100.", "turning groups about their bonds, with no energies: 2 s on 4 vCPUs (Intel Xeon).", "r²SCAN+rVV10 search for saddles and their ends in our DFT code, with the learned potential PET-MAD choosing the steps (113 atoms): 2,140 s on 16 vCPUs (AMD EPYC).", "rev-vdW-DF2 single point in our DFT code, with a search for lower electronic states, 2 runs (108 to 113 atoms): 65 to 101 s each on 16 vCPUs (AMD EPYC).", "RPBE single point in our DFT code, with a search for lower electronic states, 2 runs (108 to 113 atoms): 51 to 69 s each on 16 vCPUs (AMD EPYC, AMD EPYC 9755).", "HSE06-D3(BJ) single point in our DFT code, with a search for lower electronic states, 2 runs (108 to 113 atoms): 16 to 18 s each on one H100.", "ωB97M-V single point in our DFT code, with a search for lower electronic states (108 atoms): 33 s on one H100.", "rev-vdW-DF2 single point of a molecule in our DFT code, with a search for lower electronic states (5 atoms): 14 s on 8 vCPUs (AMD EPYC).", "RPBE single point of a molecule in our DFT code, with a search for lower electronic states (5 atoms): 9 s on 8 vCPUs (AMD EPYC).", "HSE06-D3(BJ) single point of a molecule in our DFT code, with a search for lower electronic states (5 atoms): 12 s on 8 vCPUs (AMD EPYC 9755).", "ωB97M-V single point of a molecule in our DFT code, with a search for lower electronic states (5 atoms): 56 s on 8 vCPUs (AMD EPYC 9755).", "ωB97M-V single point in our DFT code, with a search for lower electronic states (113 atoms): 856 s on 16 vCPUs (AMD EPYC).", "rev-vdW-DF2 single points on 3 structures in our DFT code, with a search for lower electronic states (113 atoms): 318 s on 16 vCPUs (Intel Xeon).", "RPBE single points on 3 structures in our DFT code, with a search for lower electronic states (113 atoms): 286 s on 16 vCPUs (Intel Xeon).", "HSE06-D3(BJ) single points on 3 structures in our DFT code, with a search for lower electronic states (113 atoms): 45 s on one H100.", "ωB97M-V single points on 3 structures in our DFT code, with a search for lower electronic states (113 atoms): 100 s on one H100.", "r²SCAN+rVV10 force constants by finite differences in our DFT code, 4 runs (108 to 113 atoms): 550 to 1,228 s each on 16 vCPUs (AMD EPYC, Intel Xeon).", "r²SCAN+rVV10 force constants by finite differences in our DFT code (5 atoms): 87 s on 8 vCPUs (AMD EPYC 9755)."]}